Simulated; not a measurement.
{"formula": "Ba2SnSbO6", "space_group": "Fm-3m", "property": "electric field gradients and quadrupole couplings", "method": {"name": "r²SCAN", "program": "dft", "known_error": "In our tests on 74 crystals, 83 quadrupole couplings of various elements lay typically 10% from the measured ones, and within 25% four times in five, though small ones can be far off."}, "notes": ["The gradients are for atoms at rest. Vzz is the tensor's principal value of largest size. A coupling is the size of eQVzz/h, for the isotope's tabulated quadrupole moment Q (Stone, IAEA, INDC(NDS)-0833, 2021).", "Spin–orbit coupling is left out, which can move the gradients at and beside Sn and Sb. In our tests it moved some heavy elements' by next to nothing, and Bi's in Bi₂Se₃ by over half."], "caution": "The crystal's structure or ground state is in some doubt; see the notes after the results.", "structure": {"cell": {"a": 8.378}, "sites": [["Ba", "8c", 0.25, 0.25, 0.25], ["Sn", "4a", 0, 0, 0], ["Sb", "4b", 0.5, 0.5, 0.5], ["O", "24e", 0.2519, 0, 0]], "relaxed_in": "r²SCAN", "starting_structure": "a calculated one from the Alexandria database"}, "values": {"sites": {"Ba": {"Vzz_1e21_V_per_m2": 0.0}, "Sn": {"Vzz_1e21_V_per_m2": 0.0}, "Sb": {"Vzz_1e21_V_per_m2": 0.0}, "O": {"Vzz_1e21_V_per_m2": 11.6, "asymmetry": 0.0, "Vzz_axis": "along ⟨100⟩ (along its bonds to Sb and Sn)", "isotope": "17O", "quadrupole_coupling_size_MHz": 7.16, "highest_NQR_line_MHz": 2.15}}}, "ground_state": {"method": "r²SCAN", "program": "dft", "energy_above_hull_meV_per_atom": 57, "magnetic_order": "none"}, "notes_on_the_results": {"notes": ["Among the atoms of O, Vzz lies along 3 different directions.", "By Löwdin's projections, O's p orbital along the axis of Vzz holds 1.48 electrons, and the two across it 1.78 each on average. These counts move charge from anions to cations, so they compare only between sites with like neighbours, and to about 0.03 electron. In our tests such counts followed large changes of a gradient, but not always those of about 10%.", "The remaining notes are on the crystal's structure and ground state.", "By the formula's charges, its Sb has a partly filled s shell, so in the real crystal those ions may split into two valences and open a gap. In our tests BaBiO₃, SrBiO₃ and BiO₂ were metals with one Bi site, but had gaps in lower forms with two."]}, "run_times": {"this_property": ["r²SCAN single point with electric field gradients, 2 runs (10 atoms): 7 s (11×11×11 k-mesh) and 9 s (14×14×14 k-mesh) on 4 vCPUs (AMD EPYC).", "r²SCAN single point (10 atoms, 9×9×9 k-mesh): 6 s on 4 vCPUs (AMD EPYC).", "Together these used 88 vCPU-seconds."]}}